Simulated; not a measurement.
{"formula": "Zr2CoIr", "space_group": "Amm2", "property": "altermagnetism and spin splitting", "method": {"name": "r²SCAN", "program": "dft", "known_error": "Its classing of a given order agreed with a second analysis for all 137 antiferromagnets in our tests, so it is as sure as the calculated order and structure."}, "notes": ["The values leave out spin–orbit coupling.", "The remaining notes are on the crystal's structure and ground state.", "r²SCAN puts the magnetic metals Cr, Fe and Co too low in energy beside many of their compounds, so one that has been made can seem unstable, most of all where that element is among its competing phases.", "r²SCAN can give a metal moments that are too large, or that the real one lacks, and can choose the wrong order."], "structure": {"cell": {"a": 4.306, "b": 3.328, "c": 9.807}, "sites": [["Zr", "2a", 0, 0, 0], ["Zr", "2b", 0.5, 0, 0.2831], ["Co", "2a", 0, 0, 0.7313], ["Ir", "2b", 0.5, 0, 0.5586]], "relaxed_in": "r²SCAN", "starting_structure": "a calculated one from the Alexandria database"}, "values": {"is_altermagnet": false, "largest_spin_moment_within_a_sphere_μB": 1.08}, "ground_state": {"method": "r²SCAN", "program": "dft", "energy_above_hull_meV_per_atom": 84, "magnetic_order": "antiferromagnetic"}, "notes_on_the_results": {"notes": ["In the calculated order, spins are parallel out to 4.31 Å, and opposed in all of the Co–Co pairs at 5.18 Å and in none at 5.44 Å. The real crystal's pattern can be another.", "It isn't an altermagnet, since a translation takes one spin's atoms to the other's, which makes the two spins' bands the same at every k-point. None of the orders that were searched is one.", "The remaining notes are on the crystal's structure and ground state.", "The crystal lies 84 meV per atom above another structure of this formula, one built by analogy in space group Fm-3m."]}}